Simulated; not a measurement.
{"formula": "RuPt7", "space_group": "Fm-3m", "property": "Mössbauer parameters", "of": {"nucleus": "99Ru"}, "method": {"name": "r²SCAN", "program": "dft", "known_error": "In our tests its isomer shifts missed 11 measured ones by 0.06 mm/s on average, of a range of 1.9."}, "notes": ["The parameters are for atoms at rest. Velocities are for the γ ray of 89.4 keV. The coupling is eQVzz, for the excited level's tabulated quadrupole moment Q of +231 mb (Stone, IAEA, INDC(NDS)-0833, 2021).", "The hyperfine field rests on the calculated magnetic order, leaves out its orbital and dipolar parts, which can be as large, and isn't given as a value. In our tests on two oxides, with parallel spins, it was 0.9 and 2.9 times the measured one.", "The isomer shift is against Ru metal, from the density at the nucleus by a straight line that is fitted to the measured shifts of 11 sites. Four of those are complex ions, which we calculated in salts of our own choice. We haven't compared this nucleus's calculated couplings with measured ones.", "Spin–orbit coupling is left out, which can move the gradients at and beside Pt. In our tests it moved some heavy elements' by next to nothing, and Bi's in Bi₂Se₃ by over half.", "The gradients are those of the magnetic state, whose order, uneven filling of the orbitals or slight distortion can give a site a gradient or an asymmetry that the structure's symmetry forbids.", "The remaining notes are on the crystal's structure and ground state.", "The magnetic orders were compared without spin–orbit coupling, which is strong on Ru, and can change which is lowest.", "r²SCAN can give a metal moments that are too large, or that the real one lacks, and can choose the wrong order."], "caution": "The crystal's structure or ground state is in some doubt; see the notes after the results.", "values": {"sites": {"Ru": {"isomer_shift_mm_per_s": -0.42, "quadrupole_coupling_mm_per_s": null, "contact_hyperfine_field_T": null}}}, "structure": {"cell": {"a": 7.86}, "sites": [["Ru", "4a", 0, 0, 0], ["Pt", "4b", 0.5, 0.5, 0.5], ["Pt", "24d", 0, 0.25, 0.25]], "relaxed_in": "r²SCAN", "starting_structure": "a calculated one from the Alexandria database"}, "ground_state": {"method": "r²SCAN", "program": "dft", "energy_above_hull_meV_per_atom": 35, "magnetic_order": "antiferromagnetic"}, "notes_on_the_results": {"notes": ["At Ru the calculation gives a quadrupole coupling eQVzz of 0.00 mm/s, from Vzz = −0.064 along ⟨100⟩ and η = 0 (a coarser mesh of k-points changes it by 0.01 mm/s), with Vzz in 10²¹ V/m². The mesh changes the quadrupole coupling by more than its size, so it isn't given as a value.", "At Ru the calculation gives a contact hyperfine field of size 29.9 T.", "By Löwdin's projections, Ru's d orbitals hold 7.11 electrons, and dxy + dx²−y² − (dxz + dyz)/2 − dz² is 0.00, with z along the axis of Vzz. These counts move charge from anions to cations, so they compare only between sites with like neighbours, and to about 0.03 electron. A positive imbalance makes Vzz more positive, but uneven p orbitals, which aren't counted, often outweigh it.", "The structure's symmetry would allow no gradient at Ru, but the magnetic order, or a distortion too slight to be shown, breaks that symmetry.", "The remaining notes are on the crystal's structure and ground state.", "In its magnetic order, a distortion strains the crystal by up to 0.3%, which is averaged out in the structure that is given."]}, "run_times": {"this_property": ["r²SCAN single point with electric field gradients, 2 runs (16 atoms, spin-polarised): 34 s (392 k-points) and 2.9 min (768 k-points) on 16 vCPUs.", "r²SCAN single point (16 atoms, 392 k-points, spin-polarised): 37 s on 16 vCPUs (AMD EPYC).", "Together these used 66 vCPU-minutes."]}}